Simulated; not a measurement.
{"formula": "K2CuFe(CN)6", "space_group": "C2/m", "property": "refractive index and optical absorption", "method": {"name": "r²SCAN by independent particles, moved to HSE06's gap, without excitons, local fields, phonons or spin–orbit coupling", "program": "dft"}, "notes": ["The onsets share the error of HSE06's gap. In our tests on 44 magnetic insulators of 3d metals, HSE06 missed the measured gap, mostly an edge of absorption, by 0.7 eV on average, and was usually too wide.", "The remaining notes are on the crystal's structure and ground state.", "r²SCAN can choose the wrong magnetic order, or give one to a crystal that really has none."], "caution": "Some of these results are doubtful; see the notes after them.", "values": {"refractive_index_at_long_wavelengths": 1.76, "electronic_permittivity": 3.11, "refractive_index_at_589_nm": 1.81, "refractive_index_at_589_nm_by_polarisation": {"perpendicular to the bc plane": 1.73, "along b": 1.83, "along c": 1.87}, "birefringence_at_long_wavelengths": 0.104, "birefringence_at_589_nm": 0.139, "abbe_number": 18, "onset_of_direct_absorption_at_1_per_μm_eV": 3.25, "onset_above_band_gap_eV": 0.07, "onset_of_direct_absorption_at_10_per_μm_eV": 3.32, "direct_absorption_at_589_nm_per_μm": 0, "efficiency_of_an_ideal_solar_cell_0.5_μm_thick_by_direct_absorption_percent": 2.1}, "structure": {"cell": {"a": 12.306, "b": 6.906, "c": 6.903, "beta": 121.57}, "sites": [["K", "4i", 0.2526, 0, 0.7827], ["Cu", "2a", 0, 0, 0], ["Fe", "2d", 0, 0.5, 0.5], ["C", "4i", 0.3248, 0, 0.4026], ["C", "8j", 0.0308, 0.3123, 0.7181], ["N", "4i", 0.2168, 0, 0.3436], ["N", "8j", 0.053, 0.2014, 0.8623]], "relaxed_in": "r²SCAN", "starting_structure": "a calculated one from the Materials Project"}, "ground_state": {"method": "r²SCAN", "program": "dft", "energy_above_hull_meV_per_atom": 158, "magnetic_order": "ferromagnetic", "kind_of_order_is_decided_in_this_method": false}, "notes_on_the_results": {"notes": ["The shift to HSE06's gap, of 2.08 eV, is probably set by d or f levels. It would then be false for the other transitions, and this spectrum far from the real one.", "Every transition is moved up by 2.08 eV, which makes the least direct gap 3.24 eV, as in HSE06. The band gap in HSE06 is 3.18 eV, and without a phonon or the flip of a spin nothing is absorbed between the two.", "The transition across r²SCAN's least direct gap, at Γ, is forbidden or nearly so: its Kane energy 2|p|²/m is under 0.01 eV. No transition at that point up to 3.0 eV higher has a mean Kane energy of 1 eV. But absorption is strong just above that gap, so the transition across the least direct gap doesn't describe the edge.", "Some polarisation reaches 1 per μm at 3.24 eV, but from 4.11 to 4.80 eV none does, and only at 6.12 eV do they all. The first polarisation lies along b and the last at 22° from a, 90° apart. In between, the strongest absorption falls back to 0.00 per μm, at 4.26 eV.", "Up to 10 eV, the mean ε₂, smoothed, has peaks of 2.1 at 3.4 eV, 0.60 at 5.7 eV and 4.3 at 7.7 eV.", "Sunlight (AM1.5G) offers 1.1 mA/cm² above the band gap of 3.18 eV, of which a film 500 nm thick on a mirror, with no reflection at its front, absorbs 0.8 by direct transitions. With only the radiative loss of a perfect absorber with that gap, a film's efficiency would be 2.1%. That is as uncertain as the absorption near the edge.", "The shift exceeds the gap that it corrects, so the strength of the absorption near the edge is uncertain. Where that absorption is strong, the index is uncertain too, even at long wavelengths. In a magnet one shift for all transitions is crude, and those within an ion's own shell, which colour many such crystals, are missing.", "A weaker band lies below the main absorption, and the onset at 1 per μm may be either's.", "If this gap lies between the filled and the empty d levels of Fe, HSE06 may overstate it, since in pyrite it sets such levels over 1 eV farther apart than GW does (Zhang and Jiang, 2021, Front. Chem. 9, 747972). The onsets would then be too high, and the index too low.", "The remaining notes are on the crystal's structure and ground state.", "The crystal's relaxation moved far from the starting structure.", "The crystal's relaxation began in space group P-1 with 16 atoms in the primitive cell, and ended within 0.03 Å of the higher symmetry of space group C2/m.", "The magnetic order is undecided, since the lowest states are too close to rank with confidence.", "The gap depends on the order: in r²SCAN and on the same k-points, another state, with opposed spins and no net moment, has a gap that is 0.07 eV wider.", "Without a U, the gap in r²SCAN of a compound with moments on an open d shell can be several times too narrow."], "on_the_method": {"known_error": "In our test on pyrite, in which so large a shift was set by d levels, this method put the edge of absorption over 1 eV too high."}}, "run_times": {"this_property": ["HSE06 single point with band energies (16 atoms, 3×3×3 k-mesh, bands at 7 k-points, spin-polarised): 45 s on 16 vCPUs (AMD EPYC).", "r²SCAN single point with independent-particle optics, 2 runs (16 atoms, 180 k-points, spin-polarised): 56 s (1 k-point for the optics, 27 empty bands) and 11 min (57 empty bands) on 16 vCPUs (AMD EPYC).", "Together these used 3.3 vCPU-hours."]}}